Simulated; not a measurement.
{"formula": "C16H10BrNO4", "space_group": "P-1", "property": "band gap", "method": {"name": "HSE06, without phonons or spin–orbit coupling, but for the values that name the coupling", "program": "dft", "known_error": ""}, "notes": ["Coordinates of k are in the reciprocal axes of the conventional cell."], "structure": {"cell": {"a": 3.767, "b": 12.154, "c": 15.571, "alpha": 110.24, "beta": 94.63, "gamma": 91.64}, "sites": [["C", "2i", -0.0246, 0.4024, 0.2081], ["C", "2i", 0.0393, 0.7177, 0.8032], ["C", "2i", 0.1051, 0.1122, 0.7125], ["C", "2i", 0.0671, 0.1978, 0.1194], ["C", "2i", 0.1363, 0.5165, 0.711], ["C", "2i", 0.1062, 0.4324, 0.1361], ["C", "2i", 0.2357, 0.451, 0.6399], ["C", "2i", 0.1878, 0.2317, 0.0496], ["C", "2i", 0.2099, 0.3485, 0.0574], ["C", "2i", 0.3138, 0.3626, 0.4744], ["C", "2i", 0.3451, 0.9265, 0.662], ["C", "2i", 0.3447, 0.3596, 0.564], ["C", "2i", 0.4161, 0.8326, 0.4929], ["C", "2i", 0.4158, 0.2689, 0.4026], ["C", "2i", 0.4498, 0.8293, 0.5821], ["C", "2i", 0.4821, 0.2607, 0.5792], ["H", "2i", 0.0289, 0.8325, 0.3199], ["H", "2i", 0.0723, 0.9187, 0.2476], ["H", "2i", 0.0526, 0.1064, 0.1135], ["H", "2i", 0.1416, 0.7452, 0.7504], ["H", "2i", 0.2073, 0.4377, 0.4613], ["H", "2i", 0.336, 0.161, 0.758], ["H", "2i", 0.3087, 0.9081, 0.4805], ["H", "2i", 0.307, 0.3759, 0.0041], ["H", "2i", 0.3921, 0.2705, 0.3334], ["H", "2i", 0.4911, 0.7396, 0.3512], ["O", "2i", 0.0236, 0.6302, 0.2051], ["O", "2i", 0.2159, 0.0147, 0.6383], ["O", "2i", 0.3038, 0.5757, 0.0827], ["O", "2i", 0.3731, 0.9274, 0.7406], ["N", "2i", 0.1466, 0.5546, 0.1418], ["Br", "2i", 0.3201, 0.1177, 0.9418]], "relaxed_in": "r²SCAN+rVV10", "starting_structure": "a measured one from the Crystallography Open Database"}, "values": {"band_gap_eV": 2.73, "gap_type": "indirect, but nearly direct", "valence_top_at": "zone-boundary point k = (0.5, 0.5, −0.5)", "conduction_bottom_at": "zone-boundary point k = (0.5, 0, −0.5)", "least_direct_gap_eV": 2.74, "least_direct_gap_at": "zone-boundary point k = (0.5, 0, −0.5)", "band_gap_with_spin_orbit_eV": 2.73}, "ground_state": {"method": "r²SCAN+rVV10", "program": "dft", "energy_above_hull_meV_per_atom": 417, "band_gap_eV": 2.02, "magnetic_order": "none"}, "notes_on_the_results": {"notes": ["At their nearest, the two edges' k-points lie 0.28 Å⁻¹ apart.", "Spin–orbit coupling doesn't change the gap in r²SCAN on this structure, and so is taken not to change HSE06's.", "The remaining notes are on the crystal's structure and ground state.", "Its volume ends 7% smaller than in the measured structure from which it began. The calculation leaves out thermal and zero-point expansion."]}, "run_times": {"this_property": ["HSE06 single point with band energies (64 atoms, 16 k-points, bands at 5 k-points): 37 s on 32 vCPUs (AMD EPYC).", "r²SCAN single point, 2 runs (64 atoms): 11 s (20 k-points) and 34 s (72 k-points) on 16 vCPUs (Intel Xeon).", "r²SCAN single point with band energies, 2 runs (64 atoms, 20 k-points): 18 s (bands at 71 k-points) and 36 s (bands at 53 k-points) on 16 vCPUs.", "r²SCAN+SOC single point with band energies (64 atoms, 20 k-points, with a search for the band edges over many further k-points): 44 s on 16 vCPUs (Intel Xeon).", "Together these used 58 vCPU-minutes.", "Of these, the runs added for a study of the band edges with spin–orbit coupling (methods run: r²SCAN, r²SCAN+SOC) used 38 vCPU-minutes.", "A calculation may also rest on runs that weren't added for it."]}}